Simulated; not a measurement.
{"formula": "Nb2O5", "space_group": "P2_12_12_1", "property": "lattice thermal conductivity", "of": {"temperature_K": 600}, "method": {"name": "the phonons' Boltzmann equation with three-phonon, four-phonon and isotope scattering, and wave-like tunnelling between branches, on forces from r²SCAN", "program": "The DFT code, phono3py 4.13 and FourPhonon 1.3, with our own scripts for the force constants", "known_error": "In our test of r²SCAN near 300 K on 7 crystals with such strongly damped phonons, it was typically a factor of 1.4 from the measured value, and mostly too low."}, "notes": ["The conductivity is a mean over directions, for the perfect lattice as it is at 0 K, whether or not that survives to this temperature.", "The force constants were fitted to the forces in 70 randomly displaced supercells, with Born charges found by perturbation theory with r²SCAN.", "The strongest bonds set the cubic forces' share, which says little of a loosely held atom.", "The carriers' medians are weighted by the heat that each mode carries, and that of the free path needn't be the product of the other two. These medians follow whichever modes still carry the heat, so more scattering can raise them.", "Branches are counted from the lowest at each wavevector.", "The phonons' mesh has 225 wavevectors, and a listed mode's share of the heat is that of all its equivalent wavevectors together. The modes nearest Γ also stand for the longer waves that the mesh misses, so their shares, and those of the lowest frequencies, depend on the mesh. The four-phonon rates are sampled at random, so the lifetime and share of a mode that is scattered mostly that way can be far off.", "Tunnelling between branches is in the conductivity, and is left out of the shares of the heat and of the medians.", "An element's sites are numbered in the order in which the structure lists them.", "Wavevectors q are in the reciprocal axes of the conventional cell.", "The remaining notes are on the crystal's structure and ground state.", "In a wide-gap oxide of Ti, V, Nb, Ta, Mo or W, the gap in r²SCAN is typically 0 to 15% below the measured edge of absorption, by our tests."], "caution": "Some of these results are doubtful; see the notes after them.", "values": {"conductivity_W_per_m_K": 1.7, "conductivity_by_axis_W_per_m_K": {"a": 1.9, "b": 1.4, "c": 1.8}, "isotopically_pure_conductivity_W_per_m_K": 1.7, "conductivity_in_100_nm_grains_W_per_m_K": 1.6, "conductivity_by_axis_within_one_100_nm_grain_W_per_m_K": {"a": 1.8, "b": 1.4, "c": 1.7}, "frequency_below_which_heat_is_carried_in_100_nm_grains_cm-1": {"50%": 57, "90%": 269}, "percent_of_heat_by_the_lowest_three_branches_in_100_nm_grains": 60, "lattice_thermal_diffusivity_mm2_per_s": 0.67, "isochoric_heat_capacity_MJ_per_m3_K": 2.59, "heat_carriers": {"median_free_path_nm": 8.1, "median_speed_km_per_s": 2.5, "median_lifetime_ps": 3.2, "percent_of_heat_capacity_that_carries_half_the_heat": 0.81}, "frequency_below_which_heat_is_carried_cm-1": {"50%": 53, "90%": 240}, "percent_of_heat_by_frequency_cm-1": {"0 to 100": 78, "100 to 200": 10, "200 to 300": 4, "300 to 400": 2, "400 to 500": 0, "500 to 600": 2, "over 600": 3}, "percent_of_heat_by_branch": {"1": 25, "2": 24, "3": 16, "4": 6, "5": 3, "6": 2, "7 to 84": 24}, "modes_that_carry_the_most_heat": [{"branch": 1, "at": "q = (1/9, 0, 1/5)", "equivalent_wavevectors": 4, "frequency_cm-1": 27, "speed_km_per_s": 3.0, "lifetime_ps": 13, "percent_of_heat": 3.1}, {"branch": 2, "at": "q = (1/9, 0, 1/5)", "equivalent_wavevectors": 4, "frequency_cm-1": 29, "speed_km_per_s": 2.6, "lifetime_ps": 17, "percent_of_heat": 3.0}, {"branch": 3, "at": "q = (0, 0, 1/5)", "equivalent_wavevectors": 2, "frequency_cm-1": 33, "speed_km_per_s": 5.0, "lifetime_ps": 9.0, "percent_of_heat": 2.7}, {"branch": 2, "at": "q = (1/9, 1/5, 0)", "equivalent_wavevectors": 4, "frequency_cm-1": 40, "speed_km_per_s": 3.0, "lifetime_ps": 8.8, "percent_of_heat": 2.4}, {"branch": 1, "at": "q = (1/9, 1/5, 1/5)", "equivalent_wavevectors": 8, "frequency_cm-1": 35, "speed_km_per_s": 2.7, "lifetime_ps": 6.3, "percent_of_heat": 2.4}, {"branch": 2, "at": "q = (1/9, 1/5, 1/5)", "equivalent_wavevectors": 8, "frequency_cm-1": 42, "speed_km_per_s": 2.9, "lifetime_ps": 5.0, "percent_of_heat": 2.3}, {"branch": 1, "at": "q = (0, 0, 1/5)", "equivalent_wavevectors": 2, "frequency_cm-1": 17, "speed_km_per_s": 3.4, "lifetime_ps": 16, "percent_of_heat": 2.2}, {"branch": 1, "at": "q = (0, 1/5, 1/5)", "equivalent_wavevectors": 4, "frequency_cm-1": 26, "speed_km_per_s": 2.5, "lifetime_ps": 11, "percent_of_heat": 2.1}], "heat_capacity_weighted_anharmonic_linewidth_percent_of_frequency": 6.1, "cubic_forces_at_classical_thermal_displacements_percent_of_harmonic": 20, "four_phonon_percent_of_heat_carrying_phonons_scattering": 19, "tunnelling_percent_of_conductivity": 42}, "structure": {"cell": {"a": 5.068, "b": 7.406, "c": 10.91}, "sites": [["Nb", "4a", 0.0796, 0.052, 0.2429], ["Nb", "4a", 0.1646, 0.5891, 0.9549], ["O", "4a", 0.0141, -0.0144, 0.4144], ["O", "4a", 0.0583, 0.3087, 0.5464], ["O", "4a", 0.1034, 0.0108, 0.6849], ["O", "4a", 0.1373, 0.6142, 0.3907], ["O", "4a", 0.1161, 0.3027, 0.2927]], "relaxed_in": "r²SCAN", "starting_structure": "a calculated one from the Materials Project"}, "ground_state": {"method": "r²SCAN", "program": "dft", "energy_above_hull_meV_per_atom": 66, "magnetic_order": "none"}, "notes_on_the_results": {"notes": ["The conductivity would be 14% higher without four-phonon scattering, and unchanged in the relaxation-time approximation.", "Our own correction for the longest sound waves, which phono3py's mesh samples poorly, gives 8% of the conductivity.", "The grains' walls are taken to scatter every phonon. The conductivity in grains includes 0.73 W/(m K) of tunnelling, which was calculated again with the walls' scattering added to the modes' widths. The values by axis within one grain include tunnelling.", "Tunnelling isn't calculated again for the mean values without four-phonon scattering and with one isotope of each element, but is held at 0.73 W/(m K).", "By the fitted force constants, the lowest optical mode at Γ is 50 cm⁻¹, with 74% of its kinetic energy on Nb (64% on Nb1) and 26% on O; and the lowest mode of the waves that double the cell, at q = (0, 1/2, 0), is 44 cm⁻¹, moving the atoms mostly along a, with 66% of its kinetic energy on Nb (35% on Nb2 and 32% on Nb1) and 34% on O (11% on O4). A mode can be low because its atoms are heavy, so these shares needn't show which atom is held most loosely.", "At 600 K its phonons are strongly damped. Heat then also shifts their frequencies, which is left out, and can change the value by a third or more.", "A separate calculation of its harmonic spectrum, by frozen waves, found no imaginary mode at its own wavevectors.", "The remaining notes are on the crystal's structure and ground state.", "The crystal's relaxation moved far from the starting structure.", "The crystal lies 66 meV per atom above another structure of this formula, a measured one (COD 1528678) in space group C2/c."]}, "run_times": {"this_property": ["Drawing of randomly displaced supercells: 4 s on 4 vCPUs (AMD EPYC).", "r²SCAN single point, 70 runs: from 8 s (84 atoms, 3 k-points) to 82 s (140 atoms, 4 k-points) on 16 vCPUs, summing to 19 min.", "r²SCAN single point, 4 runs (84 atoms, 2 k-points): 20 to 22 s each on 4 vCPUs (AMD EPYC), summing to 83 s.", "r²SCAN DFPT permittivity and Born charges with their ground state (28 atoms, 45 k-points, further k-points of its own for the field's response): 34 s on 16 vCPUs (AMD EPYC).", "phono3py and FourPhonon, phonon Boltzmann transport with three-phonon scattering and randomly sampled four-phonon processes, after a fit of force constants to given forces (28 atoms, 225 three-phonon q-points): 8.4 min on 16 vCPUs (AMD EPYC).", "Together these used 7.5 vCPU-hours."]}}